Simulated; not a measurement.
{"formula": "CaGd2O4", "space_group": "Fd-3m", "property": "lattice thermal conductivity", "of": {"temperature_K": 300}, "method": {"name": "the phonons' Boltzmann equation with three-phonon, four-phonon and isotope scattering but none by spins, and wave-like tunnelling between branches, on forces from r²SCAN", "program": "The DFT code, phono3py 4.13 and FourPhonon 1.3, with our own scripts for the force constants", "known_error": "In our test of r²SCAN near 300 K on 44 crystals that are bonded in three dimensions, it lay typically 13% above single crystals' measured values and 50% above polycrystals', and one in ten was off by a factor of 2. None of those was a metal or a magnet, or held hydrogen."}, "notes": ["The crystal is taken as perfectly ordered, and any mixing of its elements on one kind of site, as in a solid solution, would usually lower the conductivity, and greatly if their masses differ widely.", "The conductivity is a mean over directions, for the perfect lattice as it is at 0 K, whether or not that survives to this temperature.", "The force constants were fitted to the forces in 44 randomly displaced supercells, with Born charges found by perturbation theory with PBEsol, on the crystal as relaxed in that.", "The strongest bonds set the cubic forces' share, which says little of a loosely held atom.", "The carriers' medians are weighted by the heat that each mode carries, and that of the free path needn't be the product of the other two. These medians follow whichever modes still carry the heat, so more scattering can raise them.", "Branches are counted from the lowest at each wavevector.", "The phonons' mesh has 729 wavevectors, and a listed mode's share of the heat is that of all its equivalent wavevectors together. The modes nearest Γ also stand for the longer waves that the mesh misses, so their shares, and those of the lowest frequencies, depend on the mesh.", "Tunnelling between branches is in the conductivity, and is left out of the shares of the heat and of the medians.", "The grains' walls are taken to scatter every phonon.", "The heat capacity and the diffusivity too are the vibrations' alone.", "Wavevectors q are in the reciprocal axes of the conventional cell.", "The remaining notes are on the crystal's structure and ground state.", "The gap in r²SCAN is typically 20 to 30% too narrow, by our tests.", "r²SCAN can choose the wrong magnetic order, or give one to a crystal that really has none."], "values": {"conductivity_W_per_m_K": 12, "isotopically_pure_conductivity_W_per_m_K": 12, "conductivity_in_100_nm_grains_W_per_m_K": 5.5, "frequency_below_which_heat_is_carried_in_100_nm_grains_cm-1": {"50%": 68, "90%": 151}, "percent_of_heat_by_the_lowest_three_branches_in_100_nm_grains": 62, "lattice_thermal_diffusivity_mm2_per_s": 5.7, "isochoric_heat_capacity_MJ_per_m3_K": 2.12, "heat_carriers": {"median_free_path_nm": 150, "median_speed_km_per_s": 2.6, "median_lifetime_ps": 51, "percent_of_heat_capacity_that_carries_half_the_heat": 0.64}, "frequency_below_which_heat_is_carried_cm-1": {"50%": 44, "90%": 99}, "percent_of_heat_by_frequency_cm-1": {"0 to 20": 11, "20 to 40": 37, "40 to 60": 18, "60 to 80": 16, "80 to 100": 9, "100 to 120": 4, "120 to 140": 1, "over 140": 5}, "percent_of_heat_by_branch": {"1": 26, "2": 31, "3": 22, "4": 4, "5": 3, "6": 8, "7 to 42": 7}, "modes_that_carry_the_most_heat": [{"branch": 3, "at": "q = (1/9, 1/9, 1/9)", "equivalent_wavevectors": 8, "frequency_cm-1": 37, "speed_km_per_s": 5.5, "lifetime_ps": 100, "percent_of_heat": 9.3}, {"branch": 1, "at": "q = (1/9, 1/9, 1/9)", "equivalent_wavevectors": 8, "frequency_cm-1": 17, "speed_km_per_s": 2.5, "lifetime_ps": 280, "percent_of_heat": 5.5}, {"branch": 2, "at": "q = (1/9, 1/9, 1/9)", "equivalent_wavevectors": 8, "frequency_cm-1": 17, "speed_km_per_s": 2.5, "lifetime_ps": 280, "percent_of_heat": 5.5}, {"branch": 3, "at": "q = (2/9, 0, 0)", "equivalent_wavevectors": 6, "frequency_cm-1": 39, "speed_km_per_s": 5.1, "lifetime_ps": 94, "percent_of_heat": 5.2}, {"branch": 1, "at": "q = (1/3, 1/9, 1/9)", "equivalent_wavevectors": 24, "frequency_cm-1": 35, "speed_km_per_s": 2.9, "lifetime_ps": 77, "percent_of_heat": 4.2}, {"branch": 2, "at": "q = (2/9, 2/9, 0)", "equivalent_wavevectors": 12, "frequency_cm-1": 33, "speed_km_per_s": 3.0, "lifetime_ps": 110, "percent_of_heat": 3.6}, {"branch": 2, "at": "q = (1/3, 1/9, 1/9)", "equivalent_wavevectors": 24, "frequency_cm-1": 35, "speed_km_per_s": 2.5, "lifetime_ps": 78, "percent_of_heat": 3.2}, {"branch": 2, "at": "q = (2/9, 0, 0)", "equivalent_wavevectors": 6, "frequency_cm-1": 23, "speed_km_per_s": 2.9, "lifetime_ps": 170, "percent_of_heat": 3.1}], "heat_capacity_weighted_anharmonic_linewidth_percent_of_frequency": 2.0, "cubic_forces_at_classical_thermal_displacements_percent_of_harmonic": 16, "four_phonon_percent_of_heat_carrying_phonons_scattering": 4, "tunnelling_percent_of_conductivity": 3}, "structure": {"origin_choice": 2, "cell": {"a": 9.734}, "sites": [["Ca", "8a", 0.125, 0.125, 0.125], ["Gd", "16d", 0.5, 0.5, 0.5], ["O", "32e", 0.262, 0.262, 0.262]], "relaxed_in": "r²SCAN", "starting_structure": "a calculated one from the Materials Project"}, "ground_state": {"method": "r²SCAN", "program": "dft", "energy_above_hull_meV_per_atom": 78, "magnetic_order": "antiferromagnetic"}, "notes_on_the_results": {"notes": ["The forces are those of the antiferromagnetic state that was calculated, at 0 K. Its spins then have less symmetry than the crystal, so the fit averages the force constants over their domains, and misses the harmonic forces by 1.5%. Heat that the spins carry is left out, and so is their scattering of phonons. That scattering would lower the lattice's part, above all where the spins are disordered. In our test at 300 K, MnF₂, MnO and MnTe, and NiO and Fe₂O₃ with a U, came out at 0.7 to 1.4 times their measured conductivities, but Cr₂O₃ at 3.4 times.", "The conductivity would be 4% higher without four-phonon scattering, and unchanged in the relaxation-time approximation.", "Our own correction for the longest sound waves, which phono3py's mesh samples poorly, gives 15% of the conductivity.", "Tunnelling isn't calculated again for the mean values without four-phonon scattering, with one isotope of each element and in grains, but is held at 0.39 W/(m K).", "By the fitted force constants, the lowest optical mode at Γ is 63 cm⁻¹, with 96% of its kinetic energy on Gd; and the lowest mode of the waves that double the cell, at L, is 56 cm⁻¹, moving the atoms mostly across the wavevector, with 86% of its kinetic energy on Gd and 11% on O.", "A separate calculation of its harmonic spectrum, by frozen waves, found no imaginary mode at its own wavevectors."]}, "run_times": {"this_property": ["Drawing of randomly displaced supercells: 1 s on 4 vCPUs (Intel Xeon).", "r²SCAN single point, 20 runs (spin-polarised): from 22 s (42 atoms, 4 k-points) to 2.4 min (42 atoms, 9 k-points) on 4 vCPUs, summing to 14 min.", "r²SCAN single point, 27 runs (spin-polarised): from 11 s (42 atoms, 9 k-points) to 54 s (70 atoms, 9 k-points) on 16 vCPUs, summing to 10 min.", "r²SCAN single point (70 atoms, 9 k-points, spin-polarised): 4 s on one H100 GPU.", "PBEsol single point, 2 runs (14 atoms, spin-polarised): 8 s (4×4×4 k-mesh) and 31 s (192 k-points) on 4 vCPUs.", "PBEsol relaxation (14 atoms, 4×4×4 k-mesh, spin-polarised, 6 steps): 24 s on 4 vCPUs (Intel Xeon 6975P-C).", "PBEsol single point with band energies (14 atoms, 192 k-points, bands at 51 k-points, spin-polarised): 17 s on 16 vCPUs (AMD EPYC).", "PBEsol single point with band energies (14 atoms, 192 k-points, bands at 4 k-points, spin-polarised): 29 s on 4 vCPUs (Intel Xeon Platinum 8375C).", "PBEsol DFPT permittivity and Born charges with their ground state (14 atoms, 75 k-points, spin-polarised): 6.3 min on 4 vCPUs (Intel Xeon 6975P-C).", "phono3py and FourPhonon, phonon Boltzmann transport with three-phonon scattering and randomly sampled four-phonon processes, after a fit of force constants to given forces (14 atoms, 729 three-phonon q-points): 82 s on 16 vCPUs (Intel Xeon).", "Together these used 4.6 vCPU-hours and 4 s of an H100."]}}